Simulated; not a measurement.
{"formula": "Mg3Te2Se", "space_group": "Cc", "property": "point defect", "of": {"defect": "I on Te's site", "site": ["Te", "4a", 0.3874, 0.254, 0.6392]}, "method": {"name": "r²SCAN+rVV10 supercell at one k-point, searched from several starting structures in PBEsol, corrected for its size, and set against HSE06's band edges", "program": "VASP 6.6.1, with our DFT code for the band edges and the permittivity, and pydefect 0.10.1 for the correction"}, "notes": ["The remaining notes are on the crystal's structure and ground state.", "The gap in r²SCAN+rVV10 is typically 20 to 30% too narrow, by our tests.", "With spin–orbit coupling a gap in r²SCAN+rVV10 is usually too narrow, so it needn't be nearer the real one than the gap without."], "caution": "Some of these results are doubtful; see the notes after them.", "values": {"host_band_gap_eV": 3.2, "stable_charges": [1, 0], "transition_levels": [{"charges": "+1/0", "above_valence_band_eV": 3.15, "below_conduction_band_eV": 0.05, "kind": "shallow donor"}], "formation_energy_with_fermi_level_at_valence_band_top_eV": {"+1": -1.64, "0": 1.51, "-1": 4.77}, "formation_energy_with_fermi_level_in_mid_gap_eV": -0.04, "growth_for_these_energies": {"favours_the_defect": "most", "chemical_potentials_from_elements_at_0_K_eV": {"I": -1.83, "Te": -2.06}, "in_equilibrium_with": ["the phases into which the crystal would decompose, in its place", "elemental Mg", "solid MgTe from the Materials Project", "solid MgI₂ from the Materials Project"]}}, "structure": {"cell": {"a": 7.672, "b": 13.301, "c": 7.658, "beta": 109.33}, "sites": [["Mg", "4a", 0, 0.0735, 0], ["Mg", "4a", 0.0055, 0.239, 0.5225], ["Mg", "4a", 0.0302, 0.416, 0.023], ["Te", "4a", 0.3851, 0.0843, 0.1393], ["Te", "4a", 0.3874, 0.254, 0.6392], ["Se", "4a", 0.3868, 0.4202, 0.1406]], "relaxed_in": "r²SCAN+rVV10", "starting_structure": "a calculated one from the Alexandria database"}, "ground_state": {"method": "r²SCAN+rVV10", "program": "our DFT code", "energy_above_hull_meV_per_atom": 18, "magnetic_order": "none"}, "notes_on_the_results": {"notes": ["Charges from +1 to −1 were calculated, in a supercell of 48 atoms whose images lie 11.7 Å apart. There, at one mean-value k-point, away from Γ, VASP relaxed twelve defect structures with PBEsol, and then, with r²SCAN+rVV10, the best at each charge that the defect held. A relaxation stops, often at its first step in the second functional, once it is predicted to gain under 4 meV more in the first or 8 meV in the second, and that gain is counted. One that runs out of steps may have up to 50 meV left. The size correction (after Kumagai and Oba) uses a static permittivity of 7.1. Of two sites it is on the one that is lowest at a charge of +1, by 0.01 eV in PBEsol. Its other charges were started only there, and on another site its levels may differ.", "Aligned by the mean electrostatic potential, HSE06's valence-band top lies 0.29 eV below r²SCAN+rVV10's, and its conduction-band bottom 0.01 eV below r²SCAN+rVV10's, whose gap is 2.93 eV with the supercell's settings. These values leave out spin–orbit coupling, which narrows the ground state's gap by 0.19 eV. Unless it is said below, a deep level stays put while those edges move, so its depth changes by that edge's shift.", "The level (+1/0) is shallow: no deeper state of its electron was found by a search that began in PBEsol, and a hydrogen-like model with a calculated band mass of 0.21 free-electron masses binds it by roughly 0.055 eV. No negative state was found to be stable in the gap (though the crossing (+1/−1) lies only 0.01 eV inside the conduction band).", "At a charge of +1, it has 4 Mg at 2.97 Å, where Te had 4 Mg at 2.78 Å.", "At a charge of −1 it or the atoms near it can rearrange, but the best such structure that was found misses being stable by 0.07 eV where it comes nearest: it has 4 Mg at 2.82 to 3.13 Å, where Te had 4 Mg at 2.78 Å, and lies 0.6 Å off the site, and 2 Mg atoms have moved 0.8 Å off their sites.", "These energies put the crystal 18 meV per atom above its competing phases of other formulas, which is within the functional's error, so it is taken as level with them, which narrows the chemical potentials' range or fixes them.", "I₂ is taken as no richer than at 1000 K and 1 bar, and all else is at 0 K. With the Fermi level less than 1.64 eV above the valence-band top its energy is below zero, so it would form until it had pushed the Fermi level back.", "Only the nearest neighbours are listed, so longer bonds may be left out. HSE06 often makes so wide a gap too narrow, by a few tenths of an eV or, in the widest, by over 2 eV, so levels may lie further from one edge or both than is given, and one just inside the true gap may be missed. The edges' error also passes into the formation energies of charged states, and of those with a shallow or localised carrier."], "on_the_method": {"known_error": "Twenty donors' levels were 0.15 eV from measured ones on average, but the seven deeper than 0.1 eV were 0.4 off and the worst 1.4; formation energies were 0.5 eV off for Schottky and Frenkel pairs, nearly all in halides, and a like calculation of neutral oxygen vacancies was 0.8 eV off."}}, "run_times": {"this_property": ["Our DFT code, r²SCAN single point, 2 runs (12 atoms): 9 s (3×3×3 k-mesh) and 24 s (5×5×5 k-mesh) on 4 vCPUs (AMD EPYC).", "Our DFT code, r²SCAN single point with band energies (12 atoms, 3×3×3 k-mesh, bands at 72 k-points): 13 s on 16 vCPUs (AMD EPYC).", "Our DFT code, r²SCAN single point with band energies (12 atoms, 3×3×3 k-mesh, bands at 13 k-points): 17 s on 4 vCPUs (AMD EPYC).", "Our DFT code, HSE06 single point with band energies (12 atoms, 20 k-points, bands at 2 k-points): 1.7 min on 16 vCPUs (AMD EPYC).", "Our DFT code, r²SCAN single point with band energies (12 atoms, 4×4×4 k-mesh, bands at 4 k-points): 24 s on 4 vCPUs (AMD EPYC).", "Our DFT code, r²SCAN DFPT Γ-point phonons, permittivity and Born charges with their ground state (12 atoms, 3×3×3 k-mesh, further k-points of its own for the field's response): 80 s on 16 vCPUs (AMD EPYC).", "pydefect, finite-size charge corrections, 11 runs: 2 to 3 s each on 4 vCPUs (AMD EPYC), summing to 27 s.", "Its runs, timed or not, include those on the perfect crystal, and any on an element, but not those behind its hull of competing phases."]}}